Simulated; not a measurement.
{"formula": "U2RhIn8", "space_group": "P4/mmm", "property": "surface energy and work function", "of": {"face": "(0 0 1)", "termination": "half a plane of Rh, with 2 In at 1.48 Å beneath it as cut"}, "method": {"name": "r²SCAN on a slab", "program": "dft"}, "notes": ["The cut leaves half of one plane on each side, and a face that ends in a whole plane can have very different values.", "The cut breaks 18.6 Rh–In (2.75 Å) and 9.3 In–In (2.96 Å) bonds per nm², for the two new faces together.", "The slab is bare and stoichiometric. A learned potential (PET-OMat) chose its cut and starting positions, from which r²SCAN relaxed it.", "The values leave out spin–orbit coupling.", "The remaining notes are on the crystal's structure and ground state.", "A partly filled 5f shell has several states in r²SCAN, and a calculation can end in one that is up to 0.1 eV per atom above the lowest, with another gap and another ranking of the magnetic orders. In our tests, r²SCAN's volumes for metals with moments on uranium ran from 4% too small to 7% too large.", "DFT can miss strong correlation in the 5f bands of uranium, so the real states at the Fermi level may be quite different.", "r²SCAN can give a metal moments that are too large, or that the real one lacks, and can choose the wrong order."], "caution": "Some of these results are doubtful; see the notes after them.", "values": {"surface_energy_J_per_m2": null, "work_function_eV": null}, "structure": {"cell": {"a": 4.634, "c": 12.2}, "sites": [["U", "2g", 0, 0, 0.3083], ["Rh", "1a", 0, 0, 0], ["In", "2e", 0, 0.5, 0.5], ["In", "2h", 0.5, 0.5, 0.3068], ["In", "4i", 0, 0.5, 0.1214]], "relaxed_in": "r²SCAN", "starting_structure": "a calculated one from the Materials Project", "slab": {"atoms": 22, "thickness_A": 12.2, "surface_cell": {"a": 6.55, "b": 6.55, "gamma": 90.0}}}, "ground_state": {"method": "r²SCAN", "program": "dft", "energy_above_hull_meV_per_atom": 0, "magnetic_order": "antiferromagnetic"}, "notes_on_the_results": {"notes": ["Those differ slightly, which adds to the error of any difference between the runs, and can by itself fail a check.", "The slab, or the cell that it's set against, may not have kept the crystal's state of spins and orbitals. So its figures are unreliable, and none is given as a value.", "The remaining notes are on the crystal's structure and ground state.", "The ground state's moments on uranium are the spins alone, without the orbital moments that spin–orbit coupling brings. The real moments on uranium, and their order, may be quite different, and in many such metals they vanish."], "on_the_method": {"known_error": "None applies, since it gives no value."}}, "run_times": {"this_property": ["The learned potential PET-OMat, first guess at the structure, which DFT may not use (22 atoms): 8 s on 4 vCPUs (AMD EPYC).", "The learned potential PET-OMat, screening and relaxations of candidate slabs, 3 runs (at most 96 atoms): from 42 s (1 face) to 3.0 min (10 faces) on 16 vCPUs, summing to 5.0 min.", "r²SCAN relaxation in a fixed cell, 2 runs (spin-polarised, cell with vacuum): 51 s (22 atoms, 36 k-points, 5 steps) and 31 min (66 atoms, 18 k-points, 9 steps) on 16 vCPUs (AMD EPYC).", "r²SCAN single point, 5 runs (spin-polarised): from 35 s (22 atoms, 81 k-points, cell with vacuum) to 16 min (66 atoms, 36 k-points, cell with vacuum) on 16 vCPUs (AMD EPYC), summing to 27 min.", "r²SCAN relaxation in a fixed cell, 2 runs (spin-polarised, cell with vacuum): 4.8 min (22 atoms, 36 k-points, 4 steps) and 1.7 h (66 atoms, 16 k-points, 5 steps) on 16 vCPUs (AMD EPYC).", "r²SCAN single point (22 atoms, 81 k-points, spin-polarised, cell with vacuum): 1.8 min on 16 vCPUs (AMD EPYC).", "r²SCAN single point (66 atoms, 36 k-points, spin-polarised, cell with vacuum): 54 min on 32 vCPUs (Intel Xeon).", "Together these used 75 vCPU-hours.", "These runs were for 4 cuts of its faces together."]}}